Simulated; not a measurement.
{"formula": "Mg8Pd2In", "space_group": "C2/m", "property": "optical response and colour of a metal", "method": {"name": "r²SCAN", "program": "dft", "known_error": "In our tests on 21 metals, its reflectance near 633 nm missed the measured one by 4 percentage points in the median, but by 19 to 28 in copper, TiN and AuAl₂, and in an earlier test by 38 in VN."}, "notes": ["The spectrum is that of independent particles, without local fields or spin–orbit coupling. The free electrons' damping isn't calculated, but taken as 0.1 eV. The transitions between bands are smeared by 0.1 eV, and their lifetimes, which would smooth peaks and dips, are left out.", "A reflectance is a flat surface's at normal incidence, and the colour is that of its mirror reflection in daylight. They and ε are means over polarisations. The film is free-standing and has that mean ε, and the sunlight is AM1.5G. The sphere is far smaller than the wavelength, and a value for a range is a mean over photon energy.", "The lowest plasmon is taken as the first energy at which ε₁ rises through zero with an ε₂ under 2, or under 5 if that zero is sharp. The strongest peak of energy loss can lie far higher. Over 8 eV ε₁ often grazes zero, so the plasmon can be many eV wide, and another zero could have counted. Its energy hasn't been tested against measurement."], "structure": {"cell": {"a": 15.122, "b": 4.506, "c": 6.991, "beta": 113.77}, "sites": [["Mg", "4i", 0.1163, 0, 0.4627], ["Mg", "4i", 0.1785, 0, 0.9275], ["Mg", "4i", 0.3266, 0, 0.7505], ["Mg", "4i", 0.4679, 0, 0.2657], ["Pd", "4i", 0.3061, 0, 0.335], ["In", "2a", 0, 0, 0]], "relaxed_in": "r²SCAN", "starting_structure": "a calculated one from the Alexandria database"}, "values": {"unscreened_plasma_energy_of_free_electrons_eV": 5.19, "least_unscreened_plasma_energy_over_polarisations_eV": 4.22, "polarisation_of_plasmon_and_onset": "in the direction in which the crystal conducts best", "lowest_plasmon_eV": 11.71, "interband_onset_eV": null, "reflectance_percent": {"450 nm": 75, "550 nm": 77, "633 nm": 77, "650 nm": 77}, "permittivity_at_633_nm": {"ε1": -23, "ε2": 21}, "interband_ε2": {"0.5 eV": 99, "0.75 eV": 73, "1 eV": 51, "1.25 eV": 38, "1.5 eV": 34, "2 eV": 20, "3 eV": 7.0, "5 eV": 2.6}, "plasmonic_quality_−ε1/ε2_at_633_nm": 1.1, "colour_CIELAB": {"L*": 90, "a*": -1, "b*": 2, "C*": 2}, "sunlight_absorbed_by_an_opaque_piece_percent": 23, "daylight_through_a_10_nm_film_percent": 21, "width_of_hyperbolic_range_eV": 0.0, "absorption_of_a_small_sphere_in_water_um2_per_um3": {"400 to 700 nm": 12, "700 to 1350 nm": 3.0}, "mean_interband_ε2_from_800_to_2500_nm": 56}, "ground_state": {"method": "r²SCAN", "program": "dft", "energy_above_hull_meV_per_atom": 12, "magnetic_order": "none"}, "notes_on_the_results": {"notes": ["The free electrons' plasma energy is 5.19 eV (5.8 along b, 5.4 nearly perpendicular to the ab plane and 4.2 at 4° from a). The plasmon is given for light polarised in the direction in which the crystal conducts best. With the transitions between bands, the lowest plasmon lies at 11.71 eV, where that polarisation's ε₁ rises through zero and ε₂, with the free electrons' part, is 0.51.", "For light polarised in the direction in which the crystal conducts best, the ε₂ of the transitions between bands is already over 1 at 0.3 eV, the lowest energy that is looked at, so no onset is given. A clear window, in which it stays under 1 just above the plasmon, is looked for only where the plasmon lies under 5 eV.", "At 633 nm, depending on the polarisation, the reflectance runs from 76 to 79%, a contrast of 2 points by the unrounded values.", "The absorption of a small sphere of it in water has no strong, clear peak between 0.5 and 5 eV, but rises to 204 μm² per μm³ by 5 eV. The sphere's plasmon needs ε₁ near −3.5 and a small ε₂.", "From 0.49 eV to 0.74 eV, ε₁ is negative for one polarisation and positive for another. But to count as hyperbolic it has to be larger in size than ε₂ in both, and no such range is 0.05 eV wide. Within that stretch it comes nearest at 0.58 eV, where ε is −100 + 96i nearly perpendicular to the ab plane and 2.4 + 116i at 4° from a."]}, "run_times": {"this_property": ["r²SCAN single point with independent-particle optics (11 atoms, 300 k-points, 139 bands, k·p interpolation between the k-points): 53 s on 16 vCPUs (AMD EPYC)."]}}